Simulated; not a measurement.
{"material": "VZn₃ on AlGaSb₂(001)", "family": "metallic compounds on III–V and II–VI semiconductors", "design": {"semiconductor": "AlGaSb2", "face": "(001)", "contact": "VZn3"}, "name": "VZn₃ on AlGaSb₂(001)", "semiconductor": "AlGaSb2", "semiconductor_face": "(001)", "contact": "VZn3", "contact_structure": "relaxed from COD 1527225", "contact_space_group": "Pm-3m", "spin": "none, so any magnetic order is left out", "terminating_element": null, "segregated_element": null, "method": "Periodic cells of alternating semiconductor and contact, each with two interfaces and its own orientation of the contact, which takes the strain. The learned potential PET-MAD chose each cell's endings and arrangement. Our DFT code then relaxed all but the semiconductor's middle in r²SCAN (PAW, 480 eV). A barrier joins r²SCAN's Fermi level to the bulk's HSE06 band edges through the electrostatic potential in that middle, with spin–orbit coupling in the valence edge. It and the interface energy are means of the cell's two interfaces. The interface energy is against the bulk semiconductor and the strained contact, whose strain energy is the learned potential's, at the chemical potentials given, which are in the middle of any range that is left free, and against the pure element for any added atoms. That with no reservoir has each cell at the potentials that favour it least, of those that the two crystals allow with the difference between the two mixed elements held as given. A relaxation has settled once its forces are under 0.12 eV/Å and the next step promises under 0.03 eV, or once they are under 0.35 eV/Å and two steps have gained under 0.03 eV.", "check_against_measurements": {"summary": "This method failed its comparison with measurements on such contacts. Against 47 published barriers of cleanly laid contacts on III–V crystals, nearly all pure metals and two on an antimony-covered face, it was 0.30 eV off (root mean square), and 0.19 eV too low on average. The difference between two contacts on one crystal was 0.22 eV off, which is worse than the 0.17 eV of predicting none, though the difference between two semiconductors under one metal did beat that. These compounds, the ordered alloys and interface energies are unchecked. So these values are this method's, and aren't known to be a real contact's.", "properties": {}}, "notes": ["every interface is clean and at 0 K; the search lets the outer 3 to 4 Å of each crystal mix, which for a reactive metal can take up most or all of the contact, as that may be only 11 Å thick", "the search is short and can miss the lowest arrangement, and the barriers have no image lowering or band bending", "the k-mesh is shifted to leave out the zone's centre, so states at a band's very edge aren't sampled; a negative barrier means that the Fermi level lies in the band, and its size is rough", "VASP supplied the band edges' small steps from the k-mesh to the true extrema, and the spin–orbit shift", "the two mixed elements' chemical potentials differ as the energies of formation of AlSb and GaSb do, or as nearly as the contact allows", "AlGaSb₂ is an ordered crystal, which stands for the alloy with equal parts", "a parent compound's calculated gap is 0.2 to 0.4 eV too narrow, so this crystal's is probably narrower than the real alloy's"], "caution": "Some of these results are doubtful; see the notes after them.", "electron_barrier_eV": 0.6, "hole_barrier_eV": 0.25, "hse06_band_gap_eV": 0.85, "interface_energy_J_per_m2": 0.84, "interface_energy_with_no_reservoir_J_per_m2": 0.9, "values_are": "means over the cells", "cells_without_a_result": 0, "barrier_standard_error_eV": 0.14, "barrier_standard_error_is": "from the 0.14 eV by which such a contact's cells usually scatter", "chemical_potentials_against_the_elements_eV": {"Al": -0.3, "Ga": -0.23, "Sb": -0.23, "V": -0.17, "Zn": -0.06}, "cells": [{"contact_face": "(100)", "contact_strains_percent": [3.1, 3.1], "area_angstrom2": 76.0, "formula": "Al16Ga16Sb32V20Zn70", "electron_barrier_eV": 0.6, "hole_barrier_eV": 0.25, "interface_energy_J_per_m2": 0.84, "rough_electron_barriers_at_the_semiconductors_upper_and_lower_faces_from_the_field_in_its_middle_eV": [0.53, 0.68], "k_mesh": [4, 4, 1], "largest_force_eV_per_angstrom": 0.075, "relaxation_settled": true, "thickest_mixed_layer_angstrom": 2.2, "contact_atoms": 90, "contact_atoms_over_3.6_angstrom_from_the_semiconductors": 58, "structure_from_the_learned_potential": {"lattice_angstrom": [[8.716, 0.0, 0.0], [0.0, 8.716, 0.0], [2.54, -3.509, 41.149]], "species": ["V", "V", "V", "Zn", "V", "Zn", "Zn", "Zn", "Zn", "V", "Ga", "Zn", "Zn", "Ga", "Zn", "Zn", "Zn", "Zn", "Zn", "Zn", "Zn", "Zn", "Sb", "Sb", "Sb", "Sb", "Al", "Al", "Al", "Al", "Sb", "Sb", "Sb", "Sb", "Ga", "Ga", "Ga", "Ga", "Sb", "Sb", "Sb", "Sb", "Al", "Al", "Al", "Al", "Sb", "Sb", "Sb", "Sb", "Ga", "Ga", "Ga", "Ga", "Sb", "Sb", "Sb", "Sb", "Al", "Al", "Al", "Al", "Sb", "Sb", "Sb", "Sb", "Ga", "Ga", "Ga", "Ga", "Sb", "Sb", "Sb", "Sb", "Al", "Al", "Al", "Al", "Sb", "Sb", "Sb", "Sb", "Zn", "Ga", "Zn", "Zn", "Zn", "Zn", "Zn", "Zn", "Zn", "Zn", "Ga", "Zn", "Zn", "Zn", "V", "V", "Zn", "Zn", "V", "Zn", "V", "V", "Zn", "Zn", "Zn", "Zn", "Zn", "Zn", "Zn", "Zn", "Zn", "Zn", "V", "V", "V", "V", "V", "Zn", "Zn", "Zn", "Zn", "Zn", "Zn", "Zn", "Zn", "Zn", "Zn", "Zn", "Zn", "Zn", "Zn", "Zn", "V", "V", "V", "V", "V", "Zn", "Zn", "Zn", "Zn", "Zn", "Zn", "Zn", "Zn", "Zn", "Zn", "Zn", "Zn", "Zn", "Zn", "Zn"], "cartesian_positions_angstrom": [[2.057, 7.339, -16.667], [5.514, 0.459, -16.644], [7.298, 5.652, -16.647], [2.864, 1.247, -16.624], [3.831, 3.884, -16.63], [8.166, 8.247, -16.618], [1.175, 4.739, -16.596], [6.424, 3.096, -16.603], [4.671, 6.544, -16.595], [0.268, 2.158, -16.553], [4.619, 2.09, -14.901], [0.335, 6.489, -14.9], [1.973, 3.024, -14.845], [7.295, 1.256, -14.837], [5.597, 4.903, -14.838], [6.433, 7.404, -14.827], [2.922, 5.63, -14.815], [1.186, 0.395, -14.802], [3.733, 8.192, -14.791], [8.118, 3.932, -14.641], [4.093, 3.747, -13.132], [4.506, 1.02, -12.632], [1.665, 4.441, -12.366], [2.083, 0.025, -12.323], [6.597, 4.299, -12.316], [6.907, 8.686, -12.318], [2.132, 2.246, -10.815], [6.633, 6.498, -10.779], [2.14, 6.562, -10.776], [6.587, 2.149, -10.742], [4.385, 6.544, -9.305], [4.342, 2.19, -9.273], [0.022, 6.533, -9.162], [0.018, 2.179, -9.174], [-0.0, 0.005, -7.662], [0.001, 4.35, -7.659], [4.349, 0.003, -7.722], [4.363, 4.375, -7.716], [6.537, 8.716, -6.152], [6.537, 4.358, -6.152], [2.179, 0.0, -6.152], [2.179, 4.358, -6.152], [6.537, 6.537, -4.608], [6.537, 2.179, -4.608], [2.179, 6.537, -4.608], [2.179, 2.179, -4.608], [8.716, 6.537, -3.064], [0.0, 2.179, -3.064], [4.358, 6.537, -3.064], [4.358, 2.179, -3.064], [0.0, 0.0, -1.532], [0.0, 4.358, -1.532], [4.358, 0.0, -1.532], [4.358, 4.358, -1.532], [6.537, 8.716, 0.0], [6.537, 4.358, 0.0], [2.179, 0.0, 0.0], [2.179, 4.358, 0.0], [6.537, 6.537, 1.544], [6.537, 2.179, 1.544], [2.179, 6.537, 1.544], [2.179, 2.179, 1.544], [8.716, 6.537, 3.088], [0.0, 2.179, 3.088], [4.358, 6.537, 3.088], [4.358, 2.179, 3.088], [0.0, 0.0, 4.62], [0.0, 4.358, 4.62], [4.358, 0.0, 4.62], [4.358, 4.358, 4.62], [6.537, 8.716, 6.152], [6.537, 4.358, 6.152], [2.179, 0.0, 6.152], [2.179, 4.358, 6.152], [6.607, 6.527, 7.696], [6.42, 2.185, 7.677], [2.273, 6.543, 7.688], [2.045, 2.185, 7.725], [0.107, 6.316, 9.212], [4.241, 1.782, 9.247], [8.532, 2.503, 9.267], [4.456, 6.585, 9.297], [0.65, 0.055, 9.794], [4.694, 4.111, 10.4], [4.629, 8.205, 11.616], [0.233, 3.829, 11.731], [8.06, 1.237, 11.77], [5.526, 2.045, 11.79], [1.015, 6.488, 11.811], [7.232, 7.357, 11.831], [3.495, 5.745, 11.858], [2.746, 3.044, 11.847], [1.971, 0.379, 11.867], [6.54, 4.769, 11.877], [5.429, 6.514, 13.535], [3.759, 1.273, 13.546], [6.333, 0.389, 13.56], [4.595, 3.908, 13.556], [7.25, 2.975, 13.593], [1.918, 4.758, 13.626], [2.814, 7.405, 13.627], [0.202, 8.228, 13.635], [1.141, 2.124, 13.655], [8.072, 5.599, 13.676], [0.235, 3.861, 15.447], [5.469, 2.144, 15.402], [1.988, 0.403, 15.446], [7.177, 7.375, 15.424], [3.72, 5.629, 15.41], [1.101, 6.5, 15.452], [6.308, 4.746, 15.41], [2.88, 3.012, 15.414], [8.069, 1.257, 15.432], [4.596, 8.252, 15.405], [8.062, 5.62, 17.237], [4.593, 3.88, 17.244], [1.112, 2.138, 17.248], [6.327, 0.397, 17.25], [2.855, 7.367, 17.244], [1.978, 4.752, 17.242], [7.198, 3.008, 17.243], [3.728, 1.27, 17.244], [0.224, 8.241, 17.247], [5.455, 6.499, 17.238], [0.232, 3.883, 19.063], [5.463, 2.139, 19.071], [1.978, 0.395, 19.061], [7.203, 7.366, 19.065], [3.72, 5.621, 19.065], [1.1, 6.493, 19.058], [6.33, 4.753, 19.067], [2.85, 3.009, 19.069], [8.077, 1.267, 19.067], [4.589, 8.236, 19.065], [8.078, 5.628, 20.884], [4.59, 3.875, 20.89], [1.106, 2.138, 20.886], [6.332, 0.39, 20.882], [2.842, 7.364, 20.875], [1.972, 4.755, 20.893], [7.205, 3.013, 20.89], [3.719, 1.259, 20.893], [0.235, 8.242, 20.889], [5.454, 6.494, 20.894], [0.23, 3.894, 22.71], [5.478, 2.111, 22.706], [1.99, 0.383, 22.708], [7.203, 7.375, 22.696], [3.698, 5.627, 22.708], [1.105, 6.511, 22.719], [6.33, 4.75, 22.703], [2.85, 2.998, 22.701], [8.081, 1.277, 22.696], [4.58, 8.221, 22.722]]}, "structure_relaxed_in_r2scan": {"lattice_angstrom": [[8.716, 0.0, 0.0], [0.0, 8.716, 0.0], [2.554, -3.505, 41.222]], "species": ["V", "V", "V", "Zn", "V", "Zn", "Zn", "Zn", "Zn", "V", "Ga", "Zn", "Zn", "Ga", "Zn", "Zn", "Zn", "Zn", "Zn", "Zn", "Zn", "Zn", "Sb", "Sb", "Sb", "Sb", "Al", "Al", "Al", "Al", "Sb", "Sb", "Sb", "Sb", "Ga", "Ga", "Ga", "Ga", "Sb", "Sb", "Sb", "Sb", "Al", "Al", "Al", "Al", "Sb", "Sb", "Sb", "Sb", "Ga", "Ga", "Ga", "Ga", "Sb", "Sb", "Sb", "Sb", "Al", "Al", "Al", "Al", "Sb", "Sb", "Sb", "Sb", "Ga", "Ga", "Ga", "Ga", "Sb", "Sb", "Sb", "Sb", "Al", "Al", "Al", "Al", "Sb", "Sb", "Sb", "Sb", "Zn", "Ga", "Zn", "Zn", "Zn", "Zn", "Zn", "Zn", "Zn", "Zn", "Ga", "Zn", "Zn", "Zn", "V", "V", "Zn", "Zn", "V", "Zn", "V", "V", "Zn", "Zn", "Zn", "Zn", "Zn", "Zn", "Zn", "Zn", "Zn", "Zn", "V", "V", "V", "V", "V", "Zn", "Zn", "Zn", "Zn", "Zn", "Zn", "Zn", "Zn", "Zn", "Zn", "Zn", "Zn", "Zn", "Zn", "Zn", "V", "V", "V", "V", "V", "Zn", "Zn", "Zn", "Zn", "Zn", "Zn", "Zn", "Zn", "Zn", "Zn", "Zn", "Zn", "Zn", "Zn", "Zn"], "cartesian_positions_angstrom": [[2.037, 7.354, -16.674], [5.491, 0.442, -16.636], [7.281, 5.672, -16.65], [2.852, 1.261, -16.649], [3.812, 3.885, -16.643], [8.152, 8.252, -16.663], [1.148, 4.743, -16.639], [6.426, 3.093, -16.649], [4.657, 6.529, -16.633], [0.269, 2.153, -16.576], [4.627, 2.115, -14.946], [0.318, 6.499, -14.923], [1.974, 3.05, -14.843], [7.282, 1.259, -14.873], [5.587, 4.882, -14.859], [6.423, 7.413, -14.837], [2.893, 5.633, -14.852], [1.163, 0.398, -14.795], [3.697, 8.191, -14.822], [8.123, 3.93, -14.647], [4.102, 3.726, -13.148], [4.53, 0.96, -12.727], [1.7, 4.405, -12.336], [2.08, 0.052, -12.324], [6.61, 4.276, -12.326], [6.947, 8.701, -12.311], [2.118, 2.239, -10.772], [6.633, 6.489, -10.799], [2.161, 6.567, -10.801], [6.588, 2.139, -10.728], [4.39, 6.542, -9.301], [4.344, 2.186, -9.246], [0.033, 6.531, -9.179], [0.008, 2.181, -9.141], [-0.002, -0.009, -7.659], [0.006, 4.363, -7.654], [4.352, -0.004, -7.715], [4.367, 4.374, -7.714], [6.537, 8.716, -6.152], [6.537, 4.358, -6.152], [2.179, 0.0, -6.152], [2.179, 4.358, -6.152], [6.537, 6.537, -4.608], [6.537, 2.179, -4.608], [2.179, 6.537, -4.608], [2.179, 2.179, -4.608], [8.716, 6.537, -3.064], [0.0, 2.179, -3.064], [4.358, 6.537, -3.064], [4.358, 2.179, -3.064], [0.0, 0.0, -1.532], [0.0, 4.358, -1.532], [4.358, 0.0, -1.532], [4.358, 4.358, -1.532], [6.537, 8.716, 0.0], [6.537, 4.358, 0.0], [2.179, 0.0, 0.0], [2.179, 4.358, 0.0], [6.537, 6.537, 1.544], [6.537, 2.179, 1.544], [2.179, 6.537, 1.544], [2.179, 2.179, 1.544], [8.716, 6.537, 3.088], [0.0, 2.179, 3.088], [4.358, 6.537, 3.088], [4.358, 2.179, 3.088], [0.0, 0.0, 4.62], [0.0, 4.358, 4.62], [4.358, 0.0, 4.62], [4.358, 4.358, 4.62], [6.537, 8.716, 6.152], [6.537, 4.358, 6.152], [2.179, 0.0, 6.152], [2.179, 4.358, 6.152], [6.649, 6.527, 7.71], [6.426, 2.174, 7.682], [2.325, 6.547, 7.672], [2.052, 2.187, 7.726], [0.181, 6.234, 9.188], [4.24, 1.751, 9.237], [8.54, 2.52, 9.275], [4.496, 6.584, 9.297], [0.413, 0.002, 9.788], [4.631, 4.086, 10.401], [4.625, 8.218, 11.621], [0.212, 3.861, 11.748], [8.047, 1.238, 11.782], [5.513, 2.06, 11.804], [1.018, 6.52, 11.775], [7.2, 7.35, 11.875], [3.523, 5.736, 11.869], [2.733, 3.052, 11.863], [1.95, 0.408, 11.937], [6.502, 4.773, 11.885], [5.423, 6.511, 13.562], [3.759, 1.278, 13.579], [6.332, 0.399, 13.565], [4.604, 3.903, 13.55], [7.231, 2.988, 13.612], [1.922, 4.778, 13.636], [2.812, 7.404, 13.598], [0.193, 8.223, 13.657], [1.122, 2.15, 13.632], [8.066, 5.604, 13.649], [0.228, 3.869, 15.451], [5.465, 2.149, 15.417], [1.986, 0.403, 15.454], [7.177, 7.376, 15.434], [3.717, 5.639, 15.416], [1.097, 6.502, 15.454], [6.317, 4.758, 15.43], [2.87, 3.017, 15.421], [8.067, 1.268, 15.442], [4.589, 8.252, 15.416], [8.068, 5.632, 17.257], [4.585, 3.886, 17.243], [1.104, 2.139, 17.254], [6.324, 0.4, 17.258], [2.85, 7.369, 17.256], [1.974, 4.755, 17.252], [7.2, 3.014, 17.258], [3.726, 1.273, 17.255], [0.222, 8.242, 17.257], [5.453, 6.502, 17.251], [0.23, 3.884, 19.084], [5.457, 2.141, 19.088], [1.973, 0.397, 19.079], [7.2, 7.373, 19.088], [3.719, 5.625, 19.084], [1.104, 6.498, 19.082], [6.325, 4.756, 19.08], [2.848, 3.014, 19.083], [8.073, 1.272, 19.084], [4.588, 8.24, 19.083], [8.076, 5.628, 20.902], [4.591, 3.882, 20.923], [1.103, 2.141, 20.913], [6.325, 0.395, 20.915], [2.845, 7.373, 20.906], [1.972, 4.756, 20.915], [7.204, 3.014, 20.915], [3.718, 1.265, 20.918], [0.232, 8.245, 20.914], [5.455, 6.497, 20.916], [0.223, 3.9, 22.743], [5.472, 2.12, 22.745], [1.984, 0.393, 22.746], [7.203, 7.371, 22.725], [3.704, 5.63, 22.738], [1.104, 6.511, 22.748], [6.33, 4.756, 22.739], [2.844, 3.003, 22.736], [8.084, 1.278, 22.733], [4.58, 8.227, 22.758]]}}], "notes_on_the_results": {"notes": ["in its cell the two crystals have mixed, so the interface isn't abrupt: the barrier there is that of the mixed layer found, and not of the contact's own crystal and face, and the interface energy includes the heat of that reaction, as far as this thin cell and short search let it go", "the search could add or remove atoms at the chemical potentials given, as if from a reservoir, and the interface energy includes what that gained; had the two crystals been their only source, with pure elements left over or the alloy's proportions shifted, the same cells would give 0.90 J/m², or less if those elements reacted in turn", "along (001) this ordered alloy is a stack of pure planes, and the search tried only three of each face's four endings, so which parent compound's layer meets the contact, and a surplus of up to a plane, may come from that limit or from only a slight preference"]}, "run_times": ["structure search with the learned potential PET-MAD (154 atoms): 909 s on 16 vCPUs (AMD EPYC).", "r²SCAN relaxation in our DFT code (154 atoms): 179 s on 16 vCPUs (AMD EPYC).", "r²SCAN single point in our DFT code (154 atoms): 382 s on 60 vCPUs (AMD EPYC)."]}